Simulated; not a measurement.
{"formula": "GeO2", "space_group": "P3_121", "property": "point defect", "of": {"defect": "C on O's site"}, "method": {"name": "r²SCAN supercell at one k-point, searched from several starting structures in PBEsol, corrected for its size, and set against HSE06's band edges", "program": "VASP 6.6.1, with our DFT code for the band edges and the permittivity, and pydefect 0.10.1 for the correction", "known_error": "Twenty-four acceptors' levels were 0.26 eV from measured ones on average, and mostly too deep; formation energies were 0.5 eV off for Schottky and Frenkel pairs, nearly all in halides, and a like calculation of neutral oxygen vacancies was 0.8 eV off."}, "notes": ["Charges from +4 to −2 were calculated, in a supercell of 72 atoms whose images lie 10.0 Å apart. There, at one mean-value k-point, away from Γ, VASP relaxed 50 defect structures with PBEsol, and then, with r²SCAN, the best at each charge that the defect held. A relaxation stops, often at its first step in the second functional, once it is predicted to gain under 4 meV more in the first or 8 meV in the second, and that gain is counted. One that runs out of steps may have up to 50 meV left. The size correction (after Kumagai and Oba) uses a static permittivity of 5.9 to 6.0 by axis.", "The remaining notes are on the crystal's structure and ground state.", "A real form can lie above another if it is made at high pressure or temperature. DFT can also misrank two forms, as r²SCAN puts rutile above anatase, and hcp Co above bcc.", "The gap in r²SCAN is typically 20 to 30% too narrow, by our tests."], "caution": "Some of these results are doubtful; see the notes after them.", "structure": {"cell": {"a": 4.988, "c": 5.676}, "sites": [["Ge", "3a", 0.4511, 0, "1/3"], ["O", "6c", 0.093, 0.6969, 0.4233]], "relaxed_in": "r²SCAN", "starting_structure": "a measured one from the Crystallography Open Database"}, "values": {"stable_charges": null, "transition_levels": null, "formation_energy_with_fermi_level_at_valence_band_top_eV": null, "formation_energy_with_fermi_level_in_mid_gap_eV": null}, "ground_state": {"method": "r²SCAN", "program": "our DFT code", "energy_above_hull_meV_per_atom": 58, "magnetic_order": "none"}, "notes_on_the_results": {"notes": ["The band edges are HSE06's, by our DFT code, 5.5 eV apart. Aligned by the mean electrostatic potential, HSE06's valence-band top lies 0.86 eV below r²SCAN's, and its conduction-band bottom 0.37 eV above r²SCAN's, whose gap is 4.23 eV with the supercell's settings. Unless it is said below, a deep level stays put while those edges move, so its depth changes by that edge's shift.", "The defect's levels aren't settled, since at a charge of +4 the whole cell rearranged. Started from the same rearrangement, the perfect supercell gains nothing that matters in PBEsol, so the rearrangement is the defect's own, and reaches too far for this cell.", "The study goes on without counting those runs of the defect, so none of the numbers below is settled. As the Fermi level rises through the gap, the defect's charge goes from +4 to +2, then 0, then −1, then −2. (+4/+2) lies 2.15 eV above the valence-band top and 3.31 eV below the conduction-band bottom. It takes more than one electron at once (negative U), and there the charge +3 lies 0.64 eV higher. (+2/0) lies 2.90 eV above the valence-band top and 2.56 eV below the conduction-band bottom. It takes more than one electron at once (negative U), and there the charge +1 lies 0.52 eV higher. (0/−1) lies 4.58 eV above the valence-band top and 0.88 eV below the conduction-band bottom. (−1/−2) lies 5.10 eV above the valence-band top and 0.36 eV below the conduction-band bottom.", "At a charge of −2, it has 3 Ge at 1.85 to 2.01 Å, where O had 2 Ge at 1.75 Å, and lies 0.6 Å off the site, and one Ge atom has moved 0.8 Å towards the defect's site. At a charge of −1, with one unpaired electron and 81% of the atoms' spin on one C, it has 3 Ge at 1.91 to 2.20 Å, where O had 2 Ge at 1.75 Å, and lies 0.6 Å off the site. At a charge of 0, it has 1 O at 1.21 Å, where O had 2 Ge at 1.75 Å, and lies 0.4 Å off the site, and one O atom has moved 2.7 Å off its site. At a charge of +2, it has 1 O at 1.22 Å, where O had 2 Ge at 1.75 Å, and lies 0.4 Å off the site, and one O atom has moved 1.6 Å towards the defect's site. At a charge of +4, it has 1 O at 1.14 Å, where O had 2 Ge at 1.75 Å, and lies 1.2 Å off the site, and one O atom has moved 2.0 Å towards the defect's site.", "Formation energy, not settled: 3.28 eV with the Fermi level in mid-gap (−6.48 eV at the valence-band top and 2.39 eV at the conduction-band bottom), under the conditions of growth that favour the defect most, with chemical potentials, counted from the elements at 0 K, of 0.00 eV for C and −2.64 eV for O, in equilibrium with elemental C and elemental Ge. Where the energy is below zero, the defect would form until it had moved the Fermi level.", "At a charge of −1 the defect can capture a hole from the valence-band top, which frees 4.58 eV. Its luminescence isn't settled, since its levels aren't, so these numbers are only for information. The atoms then rearrange, by 16.8 amu^½ Å in mass-weighted distance, and give 2.85 eV to phonons, so the emission peaks at 1.74 eV. Of that relaxation, 0.31 eV is the correction for the cell's size, mostly for the ions' polarisation beyond it. The motion and its forces are only those within the cell. An atom moves by 1.5 Å or more, so that distance is too long if a like site lies nearer. By the forces that set off that motion, the phonons' mean energy is 27 meV, and so the Huang–Rhys factor is 106. That makes the band 0.65 eV wide at half its height in the cold, and 0.94 eV at 300 K. The two states' parabolas cross 0.26 eV up, which is the classical barrier to capture without light. Any error in HSE06's gap passes into these energies.", "At a charge of +4 and +2 at least one starting structure didn't settle, or rearranged the whole cell, and is left out.", "These further numbers aren't settled. Another state at a charge of +4 isn't counted, since the whole cell rearranged. If it is counted, then by r²SCAN's own states, at +4, +3, +2, +1, 0, −1 and −2, (+4/+2) lies 2.31 eV above the valence-band top.", "No charge more positive than +4 was calculated, though it may reach one, so a level may be missing, and the formation energy too high. Only the nearest neighbours are listed, so longer bonds may be left out.", "The remaining notes are on the crystal's structure and ground state.", "The crystal lies 58 meV per atom above another structure of this formula, one from the Materials Project in space group P4_2/mnm."]}, "run_times": {"this_property": ["Our DFT code, r²SCAN single point (9 atoms, 100 k-points): 4 s on 4 vCPUs (AMD EPYC).", "Our DFT code, HSE06 single point with band energies (9 atoms, 4×4×4 k-mesh, bands at 3 k-points): 20 s on 16 vCPUs (AMD EPYC).", "Our DFT code, r²SCAN single point with band energies (9 atoms, 144 k-points, bands at 4 k-points): 5 s on 4 vCPUs (AMD EPYC).", "Our DFT code, r²SCAN DFPT Γ-point phonons, permittivity and Born charges with their ground state (9 atoms, 100 k-points, 100-point k-mesh for the density and further k-points of its own for the field's response): 9 s on 16 vCPUs (AMD EPYC).", "pydefect, finite-size charge corrections, 49 runs: 2 to 3 s each on 4 vCPUs (AMD EPYC), summing to 1.9 min.", "Its runs, timed or not, include those on the perfect crystal, and any on an element, but not those behind its hull of competing phases."]}}